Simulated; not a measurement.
{"material": "amorphous W₇₁Ni₂₉", "family": "amorphous metals", "design": {"base": "W", "second": "Ni", "second_percent": 29, "third": null, "third_percent": 0, "fourth": null, "fourth_percent": 0}, "nominal_atomic_percent": {"Ni": 29.0, "W": 71.0}, "method": "One cell of this glass, which learned potentials quenched from the melt and DFT then relaxed. One cell's values scatter about the glass's. So fast a quench leaves more disorder than a real glass has, and the composition may really crystallise or unmix. VASP then calculated the cells in r²SCAN at one k-point, without spin. A cell counts as relaxed if no force is over 0.15 eV/Å. For the moduli, our DFT code relaxed the atoms of this cell further, to a tolerance of 0.01 eV/Å, in r²SCAN at one k-point, at VASP's volume and with spin treated as in VASP. No atom moved by more than 0.02 Å. Our DFT code then relaxed the atoms again under each of six strains, at ±1%. A cell gives no moduli if an atom then moves by over 0.15 Å. One k-point is coarse for a metal, so a finer mesh could move the moduli either way. The moduli are Voigt's averages, an upper bound. Neighbours are counted within the mean of their solid-angle shells, and their means are over the atoms. The mean bond length averages each kind of bond's median. The formation energy is from the elements' crystals and molecules, whose runs had their own cutoff and k-meshes, with no correction.", "check_against_measurements": {"summary": "Against measurements on amorphous metals, this method's mean error, and its root-mean-square error in a change, were: density 3% high and 9% (31 cases); Young's modulus 9% low and 17% (58 cases, and 2 with no value). Over amorphous materials of all sorts, they were 1% high and 2% for 50 bond lengths, and 1% high and 13% for 53 coordination numbers. No formation energy or thermal conductivity was compared. Magnetisations were compared almost only for alloys rich in Fe, Co and Ni. The spins start parallel, so a dilute alloy can keep a moment here and really be no ferromagnet, as Co₄₅Y₅₅ did, with 0.12 T. Moduli for which DFT relaxed the atoms under strain, as here, weren't compared with measurements. In those that were, a learned potential proposed how the atoms shift, which relaxes them less fully, and so gives stiffer values. So this record's method is probably further below measured moduli, on average, than that comparison shows.", "properties": {"density": {"bar": "missed, with an error in a change of 9%, against a bar of 5.5% and 80% for predicting no change", "least_change_taken_as_resolved": "10%"}, "Young's modulus": {"bar": "unchecked", "least_change_taken_as_resolved": "22%"}}}, "atoms_in_the_cell": {"Ni": 29, "W": 71}, "density_g_per_cm3": 16.781, "youngs_modulus_gpa": 189.751, "mean_coordination": 12.44, "mean_bond_length_angstrom": 2.752, "formation_energy_ev_per_atom": 0.281, "bulk_modulus_gpa": 277.007, "shear_modulus_gpa": 68.461, "failures": [], "structure_from_the_learned_potential": {"cubic_cell_side_angstrom": 11.347, "positions_angstrom": {"Ni": [[6.145, 4.733, 2.095], [0.126, 8.921, 9.853], [1.926, 2.868, 0.653], [8.937, 2.581, 7.461], [3.089, 5.718, 8.46], [10.812, 7.306, 0.524], [0.71, 1.025, 2.01], [8.961, 1.549, 11.063], [2.936, 1.823, 9.873], [10.154, 4.338, 3.735], [0.064, 6.237, 3.015], [4.848, 7.608, 7.41], [10.204, 10.975, 10.103], [9.892, 2.967, 9.61], [8.571, 6.367, 11.038], [7.534, 5.835, 3.803], [11.081, 10.495, 7.857], [2.492, 0.338, 0.349], [5.539, 5.293, 8.575], [10.553, 4.457, 7.81], [2.487, 10.385, 2.367], [5.223, 8.958, 5.299], [8.799, 10.808, 3.847], [9.545, 6.803, 4.342], [7.247, 8.533, 6.736], [0.071, 8.107, 7.19], [0.837, 6.092, 8.163], [0.463, 7.971, 4.627], [8.044, 3.526, 3.022]], "W": [[7.439, 8.384, 4.22], [0.183, 10.421, 3.648], [6.272, 10.951, 3.915], [1.364, 5.194, 1.2], [5.482, 2.044, 3.105], [2.35, 7.156, 6.365], [8.255, 4.923, 8.77], [6.522, 3.395, 7.134], [4.024, 6.627, 1.319], [0.302, 1.461, 10.847], [6.949, 0.057, 10.938], [9.968, 8.596, 2.6], [7.385, 10.941, 6.368], [5.854, 8.746, 0.018], [8.033, 3.902, 0.411], [8.642, 4.48, 5.724], [4.83, 8.916, 2.654], [8.464, 0.545, 8.666], [2.849, 8.788, 4.369], [2.496, 5.83, 4.048], [4.24, 5.23, 6.273], [6.969, 2.752, 9.742], [1.249, 1.296, 5.015], [9.136, 9.265, 8.326], [3.984, 10.057, 7.183], [7.67, 1.278, 1.94], [0.187, 1.761, 8.06], [9.179, 6.78, 6.921], [4.43, 7.327, 9.81], [3.662, 4.546, 10.705], [5.333, 1.384, 5.946], [4.859, 2.248, 0.137], [1.392, 10.06, 6.164], [9.322, 5.638, 1.898], [10.47, 3.101, 1.339], [10.736, 2.936, 5.764], [3.025, 9.1, 0.217], [3.781, 4.139, 2.2], [10.684, 4.904, 10.768], [5.085, 6.613, 3.893], [6.48, 9.755, 8.856], [10.107, 1.654, 3.505], [6.672, 6.18, 6.334], [2.794, 1.143, 7.245], [4.916, 11.238, 1.41], [4.172, 10.69, 9.991], [8.825, 8.94, 11.035], [7.215, 7.312, 9.028], [5.525, 0.915, 8.522], [2.982, 1.565, 2.491], [1.73, 6.762, 10.596], [6.002, 4.079, 4.593], [2.339, 8.512, 8.629], [4.055, 3.266, 8.184], [1.596, 10.959, 9.328], [7.857, 1.864, 4.963], [1.794, 4.007, 6.626], [9.768, 11.242, 1.365], [1.609, 7.887, 2.102], [10.024, 0.362, 6.009], [6.113, 5.604, 11.009], [0.045, 5.666, 5.552], [7.072, 7.127, 1.726], [7.487, 9.824, 1.828], [3.659, 11.281, 4.524], [9.751, 9.127, 5.562], [1.144, 3.51, 3.402], [3.48, 2.922, 4.893], [10.194, 6.99, 9.315], [0.499, 9.954, 0.686], [1.411, 3.845, 9.394]]}}, "structure_relaxed_by_dft": {"cubic_cell_side_angstrom": 11.345, "positions_angstrom": {"Ni": [[6.153, 4.725, 2.092], [0.119, 8.916, 9.768], [1.896, 2.873, 0.599], [8.951, 2.483, 7.409], [3.06, 5.717, 8.482], [10.812, 7.321, 0.483], [0.716, 0.982, 1.956], [8.968, 1.496, 11.11], [2.917, 1.814, 9.842], [10.124, 4.318, 3.716], [0.125, 6.226, 3.084], [4.855, 7.648, 7.392], [10.201, 10.898, 10.133], [9.803, 2.922, 9.605], [8.549, 6.338, 11.034], [7.605, 5.817, 3.781], [11.018, 10.581, 7.862], [2.484, 0.319, 0.319], [5.495, 5.298, 8.554], [10.513, 4.415, 7.844], [2.469, 10.392, 2.364], [5.215, 9.024, 5.314], [8.784, 10.774, 3.875], [9.556, 6.823, 4.338], [7.235, 8.578, 6.706], [0.086, 8.151, 7.225], [0.809, 6.081, 8.139], [0.445, 7.993, 4.697], [8.051, 3.545, 2.963]], "W": [[7.42, 8.351, 4.229], [0.191, 10.403, 3.628], [6.278, 10.947, 3.958], [1.361, 5.198, 1.2], [5.499, 2.063, 3.122], [2.381, 7.165, 6.381], [8.203, 4.87, 8.786], [6.538, 3.334, 7.208], [4.03, 6.658, 1.313], [0.279, 1.442, 10.785], [6.906, 0.051, 10.957], [9.973, 8.571, 2.594], [7.414, 11.065, 6.432], [5.877, 8.715, 0.015], [8.053, 3.929, 0.462], [8.678, 4.473, 5.779], [4.835, 8.914, 2.704], [8.444, 0.507, 8.752], [2.827, 8.823, 4.415], [2.56, 5.89, 4.01], [4.234, 5.209, 6.29], [6.974, 2.619, 9.88], [1.232, 1.262, 4.937], [9.115, 9.255, 8.309], [3.976, 10.116, 7.146], [7.648, 1.227, 1.959], [0.177, 1.817, 8.05], [9.182, 6.785, 6.914], [4.457, 7.324, 9.794], [3.637, 4.602, 10.772], [5.326, 1.423, 5.923], [4.786, 2.211, 0.159], [1.407, 10.101, 6.209], [9.439, 5.667, 1.867], [10.512, 3.065, 1.294], [10.752, 2.944, 5.74], [3.089, 9.094, 0.273], [3.761, 4.14, 2.18], [10.686, 4.87, 10.714], [5.12, 6.614, 3.913], [6.458, 9.756, 8.849], [10.122, 1.602, 3.463], [6.66, 6.155, 6.35], [2.775, 1.206, 7.21], [4.887, 11.205, 1.431], [4.191, 10.704, 10.001], [8.857, 8.892, 11.038], [7.224, 7.285, 8.98], [5.488, 0.962, 8.546], [2.968, 1.59, 2.459], [1.706, 6.798, 10.59], [6.06, 4.104, 4.591], [2.416, 8.572, 8.666], [4.078, 3.274, 8.191], [1.578, 10.958, 9.288], [7.86, 1.899, 4.917], [1.776, 4.012, 6.574], [9.766, 11.166, 1.377], [1.603, 7.889, 2.151], [10.052, 0.37, 5.963], [6.098, 5.597, 10.985], [0.019, 5.674, 5.572], [7.07, 7.068, 1.741], [7.451, 9.8, 1.847], [3.639, 0.01, 4.504], [9.74, 9.15, 5.586], [1.137, 3.532, 3.384], [3.491, 2.966, 4.869], [10.162, 6.963, 9.301], [0.54, 9.901, 0.629], [1.461, 3.872, 9.346]]}}, "run_times": ["tight r²SCAN relaxation in our DFT code, 5 runs (100 atoms): 28 to 138 s each on 16 vCPUs (AMD EPYC, Intel Xeon).", "r²SCAN relaxations in our DFT code at a strain of each sign, 22 runs (100 atoms): 63 to 296 s each on 16 vCPUs (AMD EPYC, Intel Xeon)."]}